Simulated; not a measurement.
{"formula": "PTeSe3", "space_group": "P2_1/c", "property": "refractive index and optical absorption", "method": {"name": "r²SCAN+rVV10 by independent particles, moved to HSE06's gap, without excitons, local fields, phonons or spin–orbit coupling", "program": "dft", "known_error": "In our tests on 54 crystals with direct gaps over 1.2 eV, it missed the refractive index measured below the gap by 3% on average, while Abbe numbers were about a quarter too high, and absorption near the edge was often only half the measured."}, "notes": ["Local fields would lower the index and the absorption most for light polarised perpendicular to its layers. In our tests on four layered semiconductors, that index less the one within the layers was 0.2 to 0.6 too high, so a large birefringence may be half the real one, and a small one many times too small or of the wrong sign. If p, d or f levels of Te form a band edge, spin–orbit coupling mixes them, which can brighten a weak or forbidden transition, though not one that parity forbids.", "The onsets share the error of HSE06's gap. In our tests on 150 semiconductors to which it gave 1 to 4 eV, HSE06 missed the measured gap by 0.3 eV on average, and was up to about 1 eV too narrow in ionic ones.", "Coordinates of k are in the reciprocal axes of the conventional cell.", "The remaining notes are on the crystal's structure and ground state.", "Without spin–orbit coupling, a narrow gap in r²SCAN+rVV10 of a compound of Sb, Te, Hg or Tl can be too wide as well as too narrow."], "caution": "Some of these results are doubtful; see the notes after them.", "values": {"refractive_index_at_long_wavelengths": 3.01, "electronic_permittivity": 9.08, "refractive_index_at_589_nm": 3.6, "refractive_index_at_589_nm_by_polarisation": {"nearly perpendicular to the bc plane": 3.45, "at 7° from c": 3.68, "along b": 3.69}, "birefringence_at_long_wavelengths": 0.069, "birefringence_at_589_nm": 0.243, "abbe_number": null, "onset_of_direct_absorption_at_1_per_μm_eV": 1.66, "onset_above_band_gap_eV": 0.21, "onset_of_direct_absorption_at_10_per_μm_eV": 2.17, "direct_absorption_at_589_nm_per_μm": 7.6, "efficiency_of_an_ideal_solar_cell_0.5_μm_thick_by_direct_absorption_percent": 25.2}, "structure": {"cell": {"a": 6.456, "b": 10.351, "c": 10.313, "beta": 121.79}, "sites": [["P", "4e", 0.0492, 0.081, 0.4502], ["Te", "4e", 0.2083, 0.1362, 0.1725], ["Se", "4e", 0.0915, 0.5013, 0.2862], ["Se", "4e", 0.1682, 0.7507, 0.0547], ["Se", "4e", 0.429, 0.1235, 0.5968]], "relaxed_in": "r²SCAN+rVV10", "starting_structure": "a calculated one from the Alexandria database"}, "ground_state": {"method": "r²SCAN+rVV10", "program": "dft", "energy_above_hull_meV_per_atom": 65, "magnetic_order": "none"}, "notes_on_the_results": {"notes": ["Every transition is moved up by 0.50 eV, which makes the least direct gap 1.60 eV, as in HSE06. The band gap in HSE06 is 1.44 eV, and without phonons nothing is absorbed between the two.", "The transition across r²SCAN+rVV10's least direct gap, at the zone-boundary point k = (0.5, 0, 0), is forbidden or nearly so: its Kane energy 2|p|²/m is under 0.01 eV. The first transition at that point whose mean Kane energy is 1 eV or more lies 1.18 eV higher.", "The polarisations' onsets lie close together: their spread, from where one reaches 1 per μm to where all do, is 0.07 eV.", "Up to 9 eV, the mean ε₂, smoothed by 0.1 eV, has peaks of 11 at 3.7 eV and 7.5 at 5.7 eV.", "Light of 589 nm lies above the direct gap, so the index there is the real part of a complex one, which we haven't tested and which can change fast with the wavelength. The mean index rises by 0.3160 from 656 to 486 nm, for an Abbe number of 8.3, which doesn't count, since the crystal absorbs at or near those wavelengths.", "Sunlight (AM1.5G) offers 31.1 mA/cm² above the band gap of 1.44 eV, of which a film 500 nm thick on a mirror, with no reflection at its front, absorbs 24.0 by direct transitions. With only the radiative loss of a perfect absorber with that gap, a film's efficiency would be 25.2%."]}, "run_times": {"this_property": ["HSE06 single point with band energies (20 atoms, 24 k-points, bands at 5 k-points): 40 s on 32 vCPUs (AMD EPYC).", "r²SCAN+rVV10 single point with independent-particle optics (20 atoms, 60 k-points, 30-point k-mesh for the optics, 241 bands, k·p interpolation between the k-points): 60 s on 16 vCPUs (AMD EPYC).", "r²SCAN+rVV10 single point with independent-particle optics (20 atoms, 60 k-points, 1 k-point for the optics, 32 empty bands): 29 s on 16 vCPUs (AMD EPYC).", "Together these used 45 vCPU-minutes."]}}